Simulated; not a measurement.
{"formula": "Mg4In4Sn5", "space_group": "I4/m", "property": "Mössbauer parameters", "of": {"nucleus": "119Sn"}, "method": {"name": "r²SCAN", "program": "dft", "known_error": "In our tests its isomer shifts missed 27 measured ones by 0.12 mm/s on average, and its splittings were typically a quarter off, and too large for tin(II)."}, "notes": ["The parameters are for atoms at rest. Velocities are for the γ ray of 23.87 keV. The splitting has the sign of eQVzz, for the excited level's tabulated quadrupole moment Q of −132 mb (Stone, IAEA, INDC(NDS)-0833, 2021). A site's number counts its element's sites in the structure's order.", "The isomer shift is against CaSnO₃ or SnO₂, from the density at the nucleus by a straight line that is fitted to the measured shifts of 27 sites. How well it ranks similar crystals hasn't been tested.", "Spin–orbit coupling is left out, which can move the gradients at and beside In and Sn. In our tests it moved some heavy elements' by next to nothing, and Bi's in Bi₂Se₃ by over half.", "The remaining notes are on the crystal's structure and ground state.", "r²SCAN puts grey tin, the reference for Sn, about 0.1 eV per atom too far below white tin, the metal (against the real difference in Mehl et al., arXiv:2010.07168). So a metal's formation energy can be about 0.1 eV too high for each Sn atom, as our fit to measured intermetallics also finds, with a wide scatter. That changes its energy above the hull only where elemental Sn is a competing phase."], "values": {"sites": {"Sn1": {"isomer_shift_mm_per_s": 2.77, "quadrupole_splitting_mm_per_s": -0.68, "Vzz_1e21_V_per_m2": 8.21, "asymmetry": 0, "Vzz_axis": "along c"}, "Sn2": {"isomer_shift_mm_per_s": 2.62, "quadrupole_splitting_mm_per_s": -0.73, "Vzz_1e21_V_per_m2": 8.85, "asymmetry": 0.02, "Vzz_axis": "at right angles to c"}}, "mean_isomer_shift_mm_per_s": 2.65}, "structure": {"cell": {"a": 11.868, "c": 4.547}, "sites": [["Mg", "8h", 0.1453, 0.2264, 0], ["In", "8h", 0.0862, 0.6123, 0], ["Sn", "2a", 0, 0, 0], ["Sn", "8h", 0.2988, 0.4479, 0]], "relaxed_in": "r²SCAN", "starting_structure": "a calculated one from the Alexandria database"}, "ground_state": {"method": "r²SCAN", "program": "dft", "energy_above_hull_meV_per_atom": 120, "magnetic_order": "none"}, "notes_on_the_results": {"notes": ["At Sn2, a coarser mesh of k-points changes the quadrupole splitting by 0.05 mm/s.", "By Löwdin's projections, Sn1's valence shell holds 1.74 s and 2.70 p electrons, of which the p orbital along the axis of Vzz holds 0.75 electrons, and the two across it 0.97 each on average; Sn2's valence shell holds 1.67 s and 2.87 p electrons, of which the p orbital along the axis of Vzz holds 0.80 electrons, and the two across it 1.03 each on average. These counts move charge from anions to cations, so they compare only between sites with like neighbours, and to about 0.03 electron. In our tests such counts followed large changes of a gradient, but not always those of about 10%. In a few test crystals an s electron was worth about +3.6 mm/s of shift, and a p electron −0.4."]}, "run_times": {"this_property": ["r²SCAN single point with electric field gradients, 2 runs (13 atoms): 7 s (324 k-points) and 12 s (648 k-points) on 16 vCPUs (AMD EPYC).", "r²SCAN single point (13 atoms, 324 k-points): 12 s on 16 vCPUs (AMD EPYC).", "Together these used 8.3 vCPU-minutes."]}}